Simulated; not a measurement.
{"formula": "Li2AgCl3", "space_group": "Fdd2", "property": "effective masses", "method": {"name": "r²SCAN without spin–orbit coupling or phonons, as the bare bands' conductivity masses, averaged over each edge's carriers at 300 K", "program": "The DFT code and BoltzTraP2 26.3.1", "known_error": "We have no test on bands as narrow as its holes', whose masses depend strongly on the functional, and whose real carriers often hop as small polarons, while in our tests the electrons' masses of 12 semiconductors were 8% off HSE06's."}, "notes": ["A carrier's mass is the harmonic mean over directions.", "The distance to the next band is the least at one k-point, among the states within 0.1 eV of the edge.", "A density-of-states mass gives the effective density of states at 300 K, and can lie under the conductivity mass where a band isn't parabolic.", "Values are capped at 50 mₑ. A heavier mass is only rough, and the interpolation's noise can make it far too light.", "The remaining notes are on the crystal's structure and ground state.", "r²SCAN puts Cu's and Ag's filled d levels too high, so such a compound's gap is typically 1 to 2 eV too narrow, and can close."], "structure": {"cell": {"a": 8.006, "b": 24.004, "c": 11.123}, "sites": [["Li", "8a", 0, 0, -0.001], ["Li", "8a", 0, 0, 0.5], ["Li", "16b", 0.0005, 0.1648, 0.4983], ["Ag", "16b", 0.0063, 0.3295, 0.4966], ["Cl", "16b", 0.0016, 0.2412, 0.3637], ["Cl", "16b", 0.0159, 0.0789, 0.8746], ["Cl", "16b", 0.0183, 0.4179, 0.8815]], "relaxed_in": "r²SCAN", "starting_structure": "a calculated one from the Alexandria database"}, "values": {"electron_mass_mₑ": 0.5, "electron_masses_by_direction_mₑ": {"along a": 0.49, "along b": 0.51, "along c": 0.51}, "electron_density_of_states_mass_mₑ": 0.49, "effective_density_of_conduction_states_at_300_K_per_cm3": 8.7e+18, "conduction_bottom_at": "Γ", "distance_to_the_next_conduction_band_eV": 0.87, "hole_mass_mₑ": 11, "hole_masses_by_direction_mₑ": {"along c": 6.8, "along a": 8.6, "along b": "over 50"}, "hole_density_of_states_mass_mₑ": 8.8, "effective_density_of_valence_states_at_300_K_per_cm3": 6.6e+20, "valence_top_at": "Γ", "distance_to_the_next_valence_band_eV": 0.0}, "ground_state": {"method": "r²SCAN", "program": "dft", "energy_above_hull_meV_per_atom": 19, "magnetic_order": "none"}, "notes_on_the_results": {"notes": ["Holes, whose edge lies at Γ: 6.78 mₑ along c, 8.57 along a and 93 along b, with a harmonic mean of 10.9. Their density-of-states mass, with all bands and valleys, is 8.83 mₑ. At the edge's own wavevector, the next band lies 0.04 eV lower. Among the states within 0.1 eV of the edge, that vertical distance falls to zero."]}, "run_times": {"this_property": ["r²SCAN single point with band energies, 6 runs (24 atoms, 25 k-points): from 20 s (bands at 21 k-points) to 97 s (bands at 320 k-points) on 16 vCPUs (Intel Xeon), summing to 6.2 min.", "BoltzTraP2, band interpolation and Boltzmann transport (24 atoms, 12 bands, 343 irreducible k-points): 12 s on 4 vCPUs (AMD EPYC).", "Together these used 1.7 vCPU-hours."]}}